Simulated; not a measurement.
{"formula": "La8GeSe4S3", "space_group": "R-3m", "property": "optical response and colour of a metal", "method": {"name": "r²SCAN+rVV10", "program": "dft", "known_error": "In our tests on 21 metals, its reflectance near 633 nm missed the measured one by 4 percentage points in the median, but by 19 to 28 in copper, TiN and AuAl₂, and in an earlier test by 38 in VN."}, "notes": ["The spectrum is that of independent particles, without local fields or spin–orbit coupling. The free electrons' damping isn't calculated, but taken as 0.1 eV. The transitions between bands are smeared by 0.1 eV, and their lifetimes, which would smooth peaks and dips, are left out.", "A reflectance is a flat surface's at normal incidence, and the colour is that of its mirror reflection in daylight. They and ε are means over polarisations. The film is free-standing and has that mean ε, and the sunlight is AM1.5G. The sphere is far smaller than the wavelength, and a value for a range is a mean over photon energy.", "r²SCAN+rVV10 misplaces the f levels of La, so the transitions from or to them are unreliable.", "The lowest plasmon is taken as the first energy at which ε₁ rises through zero with an ε₂ under 2, or under 5 if that zero is sharp. The strongest peak of energy loss can lie far higher. Over 8 eV ε₁ often grazes zero, so the plasmon can be many eV wide, and another zero could have counted. Its energy hasn't been tested against measurement."], "values": {"unscreened_plasma_energy_of_free_electrons_eV": 3.36, "least_unscreened_plasma_energy_over_polarisations_eV": 2.75, "polarisation_of_plasmon_and_onset": "across c", "lowest_plasmon_eV": 11.62, "interband_onset_eV": null, "reflectance_percent": {"450 nm": 21, "550 nm": 22, "633 nm": 25, "650 nm": 27}, "permittivity_at_633_nm": {"ε1": 0.69, "ε2": 4.3}, "interband_ε2": {"0.5 eV": 52, "0.75 eV": 13, "1 eV": 5.8, "1.25 eV": 3.2, "1.5 eV": 2.6, "2 eV": 4.0, "3 eV": 4.0, "5 eV": 6.5}, "colour_CIELAB": {"L*": 55, "a*": 0, "b*": 3, "C*": 3}, "sunlight_absorbed_by_an_opaque_piece_percent": 53, "daylight_through_a_10_nm_film_percent": 64, "width_of_hyperbolic_range_eV": 0.0, "absorption_of_a_small_sphere_in_water_um2_per_um3": {"400 to 700 nm": 22, "700 to 1350 nm": 22}, "mean_interband_ε2_from_800_to_2500_nm": 11}, "structure": {"cell": {"a": 8.488, "c": 21.102}, "sites": [["La", "6c", 0, 0, 0.2559], ["La", "18h", 0.1655, 0.8345, 0.5879], ["Ge", "3a", 0, 0, 0], ["Se", "3b", 0, 0, 0.5], ["Se", "9d", 0.5, 0, 0.5], ["S", "9e", 0.5, 0, 0]], "relaxed_in": "r²SCAN+rVV10", "starting_structure": "a calculated one from the Alexandria database"}, "ground_state": {"method": "r²SCAN+rVV10", "program": "dft", "energy_above_hull_meV_per_atom": 9, "magnetic_order": "none"}, "notes_on_the_results": {"notes": ["The free electrons' plasma energy is 3.36 eV (3.6 across c and 2.8 along c). The plasmon is given for light polarised across c, where the crystal conducts best. That polarisation's ε₁ first rises through zero at 1.66 eV, but with an ε₂ of 3.5 that is too damped to count as a plasmon. With such a loss a zero counts only if its width is under a fifth of its energy, and this one's width is 0.58 eV. The lowest zero that is sharp, or has little loss, is the plasmon at 11.62 eV.", "Up to 8 eV, the mean ε₂ of the transitions between bands has local peaks of 4.7 at 2.4 eV and 8.8 at 5.4 eV. For light polarised across c, the ε₂ of the transitions between bands is already over 1 at 0.3 eV, the lowest energy that is looked at, so no onset is given. A clear window, in which it stays under 1 just above the plasmon, is looked for only where the plasmon lies under 5 eV.", "At 633 nm, depending on the polarisation, it reflects 26% across c and 24% along c, a contrast of 2 points.", "Between 0.5 and 5 eV, a small sphere of it in water absorbs with its most prominent peak at 1.46 eV, where its cross-section for each volume is 57 μm² per μm³ and ε is −3.5 + 2.4i for the polarisation that absorbs most. The sphere's plasmon needs ε₁ near −3.5 and a small ε₂.", "From 1.66 eV to 1.86 eV, ε₁ is negative for one polarisation and positive for another. But to count as hyperbolic it has to be larger in size than ε₂ in both, and no such range is 0.05 eV wide. Within that stretch it comes nearest at 1.69 eV, where ε is 0.37 + 3.8i across c and −0.47 + 4.6i along c."]}, "run_times": {"this_property": ["r²SCAN+rVV10 single point with independent-particle optics (16 atoms, 5×5×5 k-mesh, 309 bands, k·p interpolation between the k-points): 56 s on 16 vCPUs (AMD EPYC)."]}}